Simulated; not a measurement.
{"formula": "CuInTe2", "space_group": "Pmn2_1", "property": "Bader charges", "method": {"name": "r²SCAN+rVV10, with Bader's analysis of the density", "program": "our DFT code", "known_error": "In our tests on over 100 crystals, our DFT code's and VASP's mean charges of an element differed by 0.01 e in the median, and by about 0.3 e at most, in perchlorates, where our DFT code's match a calculation with all the electrons."}, "notes": ["Sites are numbered by element in the order of the structure's list, and are given only where an element's atoms differ by 0.05 e or more.", "A Bader charge is not an oxidation state: in a salt it's usually smaller, and in an alloy it also counts how the atoms share the space.", "Our own script averages the atoms' charges, and gives any maximum of the density on a bond between two like atoms of a non-metal or metalloid to those atoms.", "Electrons between the atoms, as in an electride, count as an atom's unless the density has a maximum there.", "The values leave out spin–orbit coupling.", "The remaining notes are on the crystal's structure and ground state.", "r²SCAN+rVV10 puts Cu's and Ag's filled d levels too high, so such a compound's gap is typically 0.6 to 1.1 eV too narrow, and can close."], "values": {"mean_charges_e": {"Cu": 0.21, "In": 0.77, "Te": -0.49}, "charges_of_unlike_sites_e": {"Te1": -0.54, "Te2": -0.43}, "mean_basin_volumes_Å3": {"Cu": 17.2, "In": 25.1, "Te": 38.7}}, "structure": {"cell": {"a": 4.399, "b": 8.812, "c": 6.174}, "sites": [["Cu", "2a", 0, 0.1095, 0], ["In", "2a", 0, 0.6461, 0.0336], ["Te", "2a", 0, 0.3549, 0.2373], ["Te", "2a", 0, 0.9, 0.2892]], "relaxed_in": "r²SCAN+rVV10", "starting_structure": "a calculated one from the Alexandria database"}, "ground_state": {"method": "r²SCAN+rVV10", "program": "our DFT code", "energy_above_hull_meV_per_atom": 49, "magnetic_order": "none"}, "notes_on_the_results": {"notes": ["The remaining notes are on the crystal's structure and ground state.", "The crystal lies 49 meV per atom above another structure of this formula, a measured one (COD 1542207) in space group I-42d."]}, "run_times": {"this_property": ["Our DFT code, r²SCAN+rVV10 single point with Bader charges (8 atoms, 360 k-points): 61 s on 4 vCPUs (AMD EPYC)."]}}